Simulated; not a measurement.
{"formula": "Tm(SeO3)F", "space_group": "P2_1/c", "property": "elastic stiffness", "method": {"name": "r²SCAN, from the stresses under strains of about 1% with the atoms relaxed, at 0 K", "program": "our DFT code", "known_error": "In our tests of r²SCAN on semiconductors and insulators without moments, the bulk modulus was typically 6% from the measured one (167 crystals), and the shear modulus 4%, mostly too high (57)."}, "notes": ["The constants are the independent ones, in Voigt's notation, with x along a and y in the plane of a and b.", "The first three moduli are a polycrystal's, as Hill's means of Reuss's and Voigt's bounds, and they give the sound speeds and the Debye temperature. The hydrostatic bulk modulus is a single crystal's, in the limit of zero pressure. The minimum conductivity is Cahill's estimate of what vibrations alone would carry in the same solid fully disordered, at high temperature, and isn't the crystal's.", "An elastically stable crystal can still have unstable vibrations.", "With 4f held in the core, any softening from those electrons' order or their response to a strain is left out. In our tests on 19 such crystals of trivalent lanthanides, eight of them elements, the bulk modulus was typically 4% from the measured one.", "The remaining notes are on the crystal's structure and ground state.", "Tm is calculated as trivalent, with its 4f electrons held in the core, so their moment and levels are left out. Its PAW file is pslibrary's, regenerated with an added f projector that was set by agreement with VASP.", "Tm's empty 4f level may really lie below the conduction band, and narrow the gap.", "The gap in r²SCAN is usually too narrow, unless a real 4f level lies inside it."], "values": {"bulk_modulus_GPa": 76.1, "shear_modulus_GPa": 50.7, "young_modulus_GPa": 125, "poisson_ratio": 0.23, "elastically_stable": true, "elastic_constants_GPa": {"C11": 234, "C12": 37.8, "C13": 33.4, "C22": 127, "C23": 37.0, "C33": 146, "C44": 47.5, "C55": 37.6, "C66": 47.9, "C15": -9.8, "C25": -14.3, "C35": -11.5, "C46": -3.1}, "density_g_per_cm3": 6.74, "hydrostatic_bulk_modulus_GPa": 71.8, "bulk_modulus_bounds_GPa": [71.8, 80.4], "shear_modulus_bounds_GPa": [48.3, 53.2], "universal_anisotropy_index": 0.62, "bulk_over_shear_modulus": 1.5, "young_moduli_along_x_y_z_GPa": [219, 111, 131], "linear_compressibilities_along_x_y_z_per_TPa": [2.75, 6.1, 5.05], "longitudinal_sound_speed_km_per_s": 4.62, "transverse_sound_speed_km_per_s": 2.74, "mean_sound_speed_km_per_s": 3.04, "debye_temperature_K": 385, "minimum_lattice_thermal_conductivity_W_per_m_K": 1.0}, "structure": {"cell": {"a": 6.498, "b": 6.839, "c": 7.062, "beta": 98.35}, "sites": [["Tm", "4e", 0.1368, 0.1415, 0.3249], ["Se", "4e", 0.3534, 0.6193, 0.2902], ["O", "4e", 0.1744, 0.0306, 0.6481], ["O", "4e", 0.1775, 0.6919, 0.7793], ["O", "4e", 0.4814, 0.185, 0.3612], ["F", "4e", 0.162, 0.1194, 0.0258]], "relaxed_in": "r²SCAN", "starting_structure": "a calculated one from the Materials Project"}, "ground_state": {"method": "r²SCAN", "program": "our DFT code", "energy_above_hull_meV_per_atom": 0, "magnetic_order_without_4f_moments": "none"}, "run_times": {"this_property": ["Our DFT code, r²SCAN relaxation in a fixed cell for the elastic constants, 9 runs (24 atoms, 60 k-points): from 12 s (3 steps) to 35 s (6 steps) on 16 vCPUs (AMD EPYC), summing to 4.1 min."]}}